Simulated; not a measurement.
{"formula": "Ag5(PO4)Se", "space_group": "P4/nmm", "property": "electronic permittivity and Born charges", "method": {"name": "HSE06 perturbation theory, with the ions held, on the structure from r²SCAN", "program": "dft", "known_error": "In our tests of HSE06 on 19 crystals without moments, the electronic permittivity was typically 2% from the measured one, and at worst 35% too low."}, "notes": ["Those differ slightly, which adds to the error of any difference between the runs, and can by itself fail a check.", "The indices and the reflectance, at normal incidence, hold well below the gap and above the vibrations, and the polarisability is by Clausius and Mossotti's relation. A single permittivity is a mean over directions, and the single index and the reflectance follow from the mean electronic permittivity. The principal indices are listed lowest first, and the birefringence is their spread.", "Tensors have x along a and y in the plane of a and b, and a Born tensor is that of the atom at its site's listed position, with a row for each direction of the field. An element's sites are numbered in the structure's order.", "The structure's stability wasn't tested in HSE06.", "The remaining notes are on the crystal's structure and ground state.", "r²SCAN puts Cu's and Ag's filled d levels too high, so such a compound's gap is typically 0.8 to 1.5 eV too narrow, and can close."], "caution": "Some of these results are doubtful; see the notes after them.", "structure": {"origin_choice": 2, "cell": {"a": 6.872, "c": 7.29}, "sites": [["Ag", "2c", 0.25, 0.25, 0.0308], ["Ag", "8j", 0.032, 0.032, 0.3053], ["P", "2a", 0.75, 0.25, 0], ["O", "8i", 0.25, 0.5656, 0.8775], ["Se", "2c", 0.25, 0.25, 0.5082]], "relaxed_in": "r²SCAN", "starting_structure": "a calculated one from the Materials Project"}, "values": {"electronic_permittivity": 5.47, "refractive_index": 2.34, "principal_refractive_indices": [2.232, 2.39, 2.39], "birefringence": 0.159, "reflectance_below_the_gap": 0.161, "electronic_polarisability_Å3_per_formula_unit": 24.6, "electronic_permittivity_tensor": [[5.71, 0, 0], [0, 5.71, 0], [0, 0, 4.98]], "born_charges_e": [{"site": "Ag1", "mean": 1.49, "tensor": [[1.42, 0, 0], [0, 1.42, 0], [0, 0, 1.65]]}, {"site": "Ag2", "mean": 1.24, "tensor": [[1.3, 0.25, 0.19], [0.25, 1.3, 0.19], [0.2, 0.2, 1.11]]}, {"site": "P", "mean": 3.56, "tensor": [[3.55, 0, 0], [0, 3.55, 0], [0, 0, 3.58]]}, {"site": "O", "mean": -2.11, "tensor": [[-1.83, 0, 0], [0, -2.33, -0.65], [0, -0.46, -2.19]]}, {"site": "Se", "mean": -1.54, "tensor": [[-1.85, 0, 0], [0, -1.85, 0], [0, 0, -0.91]]}]}, "ground_state": {"method": "r²SCAN", "program": "dft", "energy_above_hull_meV_per_atom": 0, "magnetic_order": "none"}, "notes_on_the_results": {"notes": ["The field's k-mesh was a little too coarse. So HSE06's response is corrected by two thirds of the change that r²SCAN shows from that mesh to a converged one, since HSE06's electronic permittivity changed by about that share in our tests. Uncorrected, the mean electronic permittivity is 5.33.", "Where the gap without exact exchange is narrow or closed, as it is here, HSE06's electronic permittivity can be far off."]}, "run_times": {"this_property": ["HSE06 single point (22 atoms, 36 k-points): 25 s on 16 vCPUs (AMD EPYC).", "HSE06 DFPT permittivity and Born charges with their ground state (22 atoms, 36 k-points): 20 min on 32 vCPUs (AMD EPYC).", "r²SCAN DFPT permittivity and Born charges with their ground state (22 atoms, 36 k-points): 2.5 min on 16 vCPUs (AMD EPYC).", "r²SCAN DFPT permittivity and Born charges with their ground state (22 atoms, 5×5×5 k-mesh, 8×8×8 k-mesh for the density and further k-points of its own for the field's response): 5.5 min on 16 vCPUs (Intel Xeon).", "Together these used 13 vCPU-hours."]}}